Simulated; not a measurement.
{"formula": "Li2Mo2O5(SeO3)2", "space_group": "Pmn2_1", "property": "a calculation that gave no result", "of": "relaxed structure and ground state", "method": {"name": "rev-vdW-DF2", "program": "VASP 6.6.1", "in_general": "The crystal is relaxed with density functional theory in VASP, a plane-wave PAW code, using rev-vdW-DF2, a nonlocal van der Waals functional, with spin. DFT starts from a learned potential's guess (PET-MAD or PET-OMat) where that lies near the starting structure, and from the starting structure too where the guess goes far. A few collinear magnetic orders are tried wherever a moment survives, and the relaxation keeps the starting symmetry unless such an order lowers it. All this is at 0 K, for perfectly ordered crystals, without zero-point energy, spin–orbit coupling or a Hubbard U. VASP gives the energies, forces and stresses, and our own optimiser moves the atoms and the cell, with the stress corrected for the finite cutoff."}, "notes": ["Its times may leave out other runs that it had begun."], "structure": {"relaxed_in": null, "starting_structure": "a measured one from the Crystallography Open Database", "before_relaxation": {"space_group": "Pmn2_1", "cell": {"a": 8.269, "b": 16.655, "c": 19.232}, "sites": [["Li", "2a", 0, 0.0016, 0], ["Li", "2a", 0, 0.0117, 0.4862], ["Li", "2a", 0, 0.4912, 0.2506], ["Li", "2a", 0, 0.4953, 0.7346], ["Li", "4b", 0.216, 0.3392, 0.4954], ["Li", "4b", 0.223, 0.1666, 0.2443], ["Li", "4b", 0.234, 0.6741, 0.4864], ["Li", "4b", 0.235, 0.838, 0.2448], ["Mo", "4b", 0.2011, 0.8625, 0.5733], ["Mo", "4b", 0.2022, 0.8428, 0.0637], ["Mo", "4b", 0.2037, 0.0024, 0.8477], ["Mo", "4b", 0.2042, 0.6478, 0.8172], ["Mo", "4b", 0.2061, 0.4896, 0.0961], ["Mo", "4b", 0.2066, 0.3508, 0.8149], ["Se", "2a", 0, 0.0107, 0.2245], ["Se", "2a", 0, 0.1726, 0.8814], ["Se", "2a", 0, 0.2366, 0.3904], ["Se", "2a", 0, 0.2642, 0.6385], ["Se", "2a", 0, 0.2661, 0.1167], ["Se", "2a", 0, 0.4655, 0.9284], ["Se", "2a", 0, 0.5183, 0.4701], ["Se", "2a", 0, 0.6584, 0.1257], ["Se", "2a", 0, 0.7058, 0.6767], ["Se", "2a", 0, 0.7807, 0.3693], ["Se", "2a", 0, 0.7983, 0.9206], ["Se", "2a", 0, 0.9834, 0.6806], ["O", "2a", 0, 0.0039, 0.7673], ["O", "2a", 0, 0.0078, 0.8986], ["O", "2a", 0, 0.1024, 0.2551], ["O", "2a", 0, 0.1826, 0.6853], ["O", "2a", 0, 0.2693, 0.8493], ["O", "2a", 0, 0.274, 0.0322], ["O", "2a", 0, 0.3126, 0.4442], ["O", "2a", 0, 0.4021, 0.7925], ["O", "2a", 0, 0.4801, 0.0161], ["O", "2a", 0, 0.4916, 0.1455], ["O", "2a", 0, 0.5989, 0.7867], ["O", "2a", 0, 0.613, 0.4939], ["O", "2a", 0, 0.7242, 0.8604], ["O", "2a", 0, 0.7544, 0.0942], ["O", "2a", 0, 0.7878, 0.6239], ["O", "2a", 0, 0.8003, 0.2857], ["O", "2a", 0, 0.8915, 0.0326], ["O", "2a", 0, 0.9177, 0.5523], ["O", "4b", 0.1546, 0.1971, 0.1355], ["O", "4b", 0.1548, 0.2505, 0.578], ["O", "4b", 0.1555, 0.2572, 0.3317], ["O", "4b", 0.1561, 0.7279, 0.7305], ["O", "4b", 0.1567, 0.4736, 0.5182], ["O", "4b", 0.1572, 0.616, 0.0809], ["O", "4b", 0.157, 0.9625, 0.2691], ["O", "4b", 0.159, 0.4019, 0.92], ["O", "4b", 0.1586, 0.7119, 0.3798], ["O", "4b", 0.1604, 0.1331, 0.8372], ["O", "4b", 0.1613, 0.92, 0.6756], ["O", "4b", 0.162, 0.7701, 0.9706], ["O", "4b", 0.1678, 0.9822, 0.4151], ["O", "4b", 0.1704, 0.0925, 0.5247], ["O", "4b", 0.1696, 0.4099, 0.2693], ["O", "4b", 0.1714, 0.065, 0.0435], ["O", "4b", 0.1712, 0.5716, 0.2944], ["O", "4b", 0.172, 0.4907, 0.6656], ["O", "4b", 0.1996, 0.873, 0.1486], ["O", "4b", 0.2009, 0.7931, 0.5076], ["O", "4b", 0.217, 0.902, 0.8334], ["O", "4b", 0.2223, 0.6094, 0.8992], ["O", "4b", 0.2358, 0.2891, 0.7452], ["O", "4b", 0.2369, 0.3889, 0.0828]]}}, "notes_on_the_results": {"notes": ["It was stopped before it finished."]}, "run_times": {"this_calculation": ["The learned potential PET-MAD, first guess at the structure, which DFT may not use (204 atoms): 54 s on 4 vCPUs (Intel Xeon).", "VASP, rev-vdW-DF2 single point, 2 runs (204 atoms): 2.2 h (4 k-points, spin-polarised, light settings) and 4.5 h (8 k-points) on 32 vCPUs (AMD EPYC).", "The learned potential PET-OMat, finite-difference Hessian to precondition DFT's relaxation (204 atoms): 3.0 min on 4 vCPUs (AMD EPYC).", "VASP, rev-vdW-DF2 relaxation (204 atoms, 4 k-points, 5 steps): 8.0 h on 32 vCPUs (AMD EPYC).", "VASP, rev-vdW-DF2 single point with band energies, unfinished, 2 runs (204 atoms): 10 h (4 k-points) and 10 h (8 k-points) on 32 vCPUs (AMD EPYC).", "Together these used 1109 vCPU-hours."]}}